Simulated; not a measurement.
{"formula": "LiMg2Ga", "space_group": "Fm-3m", "property": "dilute substitutional solute", "of": {"solute": "Mn"}, "method": {"name": "r²SCAN supercell, relaxed in a fixed cell and corrected for its strain", "program": "dft", "known_error": "In pure non-magnetic metals, plain r²SCAN missed 22 measured heats of solution by 0.13 eV on average and up to 0.5, 32 changes of volume by 0.6 Å³ and up to 3.8, with transition metals' the worst, and 18 bindings with a vacancy by 0.07 eV and up to 0.2, and all three heats at saturation were 0.3 to 0.7 eV too high; no compound was checked."}, "notes": ["One atom of Mn took the place of one of Mg or Ga or Li in a supercell of 48 atoms that repeats every 9.4 Å, and the atoms were relaxed in the fixed cell. Each of three unlike sites was calculated."], "values": {"replaces": "Mg", "heat_of_solution_from_its_element_eV": 0.15, "chemical_potential_of_the_replaced_atom_for_that_heat_from_its_element_eV": 0.0, "heat_of_solution_at_saturation_eV": 0.23, "change_of_volume_Å3_per_solute_atom": -8.8, "solute_moment_μB": 4.0}, "structure": {"cell": {"a": 6.616}, "sites": [["Li", "4a", 0, 0, 0], ["Mg", "8c", 0.25, 0.25, 0.25], ["Ga", "4b", 0.5, 0.5, 0.5]], "relaxed_in": "r²SCAN", "starting_structure": "a measured one from the Crystallography Open Database"}, "ground_state": {"method": "r²SCAN", "program": "dft", "energy_above_hull_meV_per_atom": 3, "magnetic_order": "none"}, "notes_on_the_results": {"notes": ["Its heat of solution on Mg is 0.15 eV, counted from antiferromagnetic δ-Mn (space group Im-3m, lower in r²SCAN than its usual form). That is for the growth of the host that favours the solute most, with a chemical potential, counted from the element at 0 K, of 0.00 eV for Mg, in equilibrium with solid Li₃Mg₄Ga₂ from Alexandria, solid LiMg₄Ga₂ from Alexandria and solid Li₂MgGa (structure by analogy). The heat would be 0.51 eV on Ga and 0.82 eV on Li, in the growth that favours each. At saturation the heat on Mg is 0.23 eV, with chemical potentials, counted from the elements at 0 K, of −0.07 eV for Mn and 0.00 eV for Mg, in equilibrium with solid Li₃Mg₄Ga₂ from Alexandria, solid Li₂MgGa (structure by analogy) and solid Mg₃Mn₂Ga (structure by analogy). That heat depends on how stable solid Li₃Mg₄Ga₂, solid Li₂MgGa and solid Mg₃Mn₂Ga really are, for which only a predicted structure was used. The higher the heat at saturation, the less dissolves.", "With the Mn on Mg, relaxing moves the nearest atoms: 4 Li by 0.09 Å inwards; 4 Ga by 0.10 Å inwards; 6 Mg by 0.01 Å inwards on average. The Mn stays on the site, and as nearest neighbours has 4 Ga at 2.76 Å, 4 Li at 2.78 Å and 6 Mg at 3.29 Å. By the cell's stress and the host's bulk modulus, each atom of Mn would shrink the crystal by 8.8 Å³, or 49% of a mean atom's volume. The Mn has a moment of 4.03 μB. A real solute's may fluctuate or be screened, which this calculation can't show, and its size and heat depend on it. The cell has a net moment of 4.09 μB, along the solute's.", "On Ga the Mn would change the volume by +6.2 Å³, has a moment of 4.00 μB, and has 8 Mg at 2.83 Å and 6 Li at 3.27 Å. On Li it would change the volume by +2.1 Å³, has a moment of 4.11 μB, and has 8 Mg at 2.85 Å and 6 Ga at 3.31 Å.", "No site between the atoms was calculated. Each cell was relaxed again after the Mn had been pushed 0.3 Å off its place, so that no symmetry could hold it. That gained no more than 0.02 eV. A lower form may still have been missed. Zero-point motion and the entropy of vibrations are left out."]}, "run_times": {"this_property": ["Choice of a supercell: 4 s on 16 vCPUs (Intel Xeon).", "r²SCAN single point, 3 runs (4 atoms, 12×12×12 k-mesh): 4 to 5 s each on 4 vCPUs (Intel Xeon), summing to 13 s.", "r²SCAN single point, 6 runs (48 atoms, spin-polarised): from 43 s (18 k-points) to 4.6 min (144 k-points) on 16 vCPUs, summing to 12 min.", "r²SCAN relaxation in a fixed cell, 12 runs (48 atoms, 18 k-points): from 14 s (4 steps) to 3.5 min (spin-polarised, 5 steps) on 16 vCPUs, summing to 15 min.", "Together these used 7.0 vCPU-hours.", "Its runs, timed or not, include those on the perfect crystal, but not any shared ones behind its elements' energies and its competing phases."]}}